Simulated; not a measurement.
{"subject": "Segregation of Mg in place of Ru to the Σ5 (310)[001] symmetric tilt boundary of RuAl (CsCl type)", "series": ["Guests in place of Ru at the Σ5 (310)[001] symmetric tilt boundary of RuAl (CsCl type), in which the guest changes", "Mg in place of Ru at the grain boundaries of RuAl (CsCl type), in which the boundary changes"], "method": "Plane-wave PAW r²SCAN, at a cutoff of 450 eV, with no spin–orbit coupling, zero-point energy or entropy. The periodic cell has 156 sites and one guest for every 0.84 nm² of the boundary, 8.9 Å from its images. Its size is fixed, and its second boundary, whose atoms are held, is 12.5 Å away. The learned potential PET-MAD proposed forms at the boundary from 50 starts. r²SCAN relaxed 7 of those forms, mostly the likeliest to be lowest. The perfect crystal, in a cell of 128 sites, was searched likewise. Throughout, the perfect crystal included, the guest replaces one Ru atom. It may prefer another sort of site, which isn't compared here. A guest beside a vacancy wasn't tried, and a large one may lie lower there. Relaxations ran to 0.015 eV/Å, looser than the program's default, on 4 k-points with a Gaussian smearing of 0.25 eV. Each energy is a single point on 26 k-points, at a smearing of 0.15 eV, with a search for lower electronic states, extrapolated to no smearing. In those the program solves a few k-points and interpolates to the rest, which isn't its default, and the search's trials take a coarser mesh. The other cells' meshes are about as dense. The other methods are such single points on r²SCAN's lowest structures, scaled to their own volume of RuAl: PBEsol (360 eV, lengths × 0.9975) and RPBE (360 eV, lengths × 1.0131). Neighbours are an element's atoms up to 1.25 times as far as its nearest. A segregation energy is a form's energy less that of the guest's lowest form in the perfect crystal, so a negative one means that the boundary binds it. Whether the guest would dissolve or precipitate isn't tested.", "known_errors": "In our tests on 6 cases in conducting compounds, twice the area moved the lowest segregation energy by 0.03 eV on average (3% of the mean size, and at most 0.05 eV), and the change in the work of separation by 0.02 eV on average (2% of the mean size, and at most 0.03 eV). Harder searches on other potentials found a form over 0.05 eV lower, in the bulk or at the boundary, in 1 of 20 random cases, and on the faces in 1 of 20. The wider cells were of NiAl, RuAl and TiN, the searches were in those, ZrN and TaN, and neither had a silicide or an antisite.", "lab_check": "Too few measurements could be compared to pass or fail our segregation energies in conducting compounds. Against the only one, a loosely measured free energy in NiAl, r²SCAN bound the guest too strongly, by 438% of the measured size.", "clean_boundary": {"method": "r²SCAN", "crystal": "CsCl type", "sigma": 5, "disorientation_deg": 36.87, "energy_J_m2": 1.424, "excess_volume_A": 0.25, "work_of_separation_J_m2": 3.66, "roomiest_hole_radius_A": 2.05, "roomiest_hole_radius_in_the_bulk_A": 1.67, "repeat_in_coincidence_cells": 1, "found_by": "A search of 759 trials on interatomic potentials, ranked by the learned PET-MAD, varied the grains' slide, the boundary's number of atoms and its repeat, at the crystal's composition. r²SCAN relaxed the lowest candidates, and this is the lowest of those that ended soundly, or the simplest that ties with it."}, "in_the_perfect_crystal": [{"form": "in place of Ru", "r²SCAN": {"site_without_the_guest": {"neighbours": "8 Al at a mean 2.58 Å and 6 Ru at a mean 2.98 Å", "Voronoi_volume_A3": 13.3}, "guest_to_neighbours_A": {"Al": [2.74, 2.74, 2.74, 2.74, 2.74, 2.74, 2.74, 2.74], "Ru": [2.91, 2.91, 2.91, 2.91, 2.91, 2.91]}, "guest_Voronoi_volume_A3": 14.7, "largest_move_of_the_host_A": 0.16, "guest_Bader_charge_e": 1.57}}], "at_the_boundary": [{"form": "in place of Ru, 0.3 Å from the plane (the roomiest site)", "such_places_per_nm2": 3.55, "r²SCAN": {"site_without_the_guest": {"neighbours": "3 Al at a mean 2.52 Å and 6 Ru at a mean 2.77 Å", "Voronoi_volume_A3": 15.1}, "guest_to_neighbours_A": {"Al": [2.51, 2.63, 2.75, 2.99], "Ru": [2.56, 2.56, 2.94, 2.94, 3.16, 3.17]}, "guest_Voronoi_volume_A3": 16.7, "largest_move_of_the_host_A": 0.29, "guest_Bader_charge_e": 1.58, "segregation_energy_eV": -1.07}}, {"form": "in place of Ru, 0.6 Å from the plane", "such_places_per_nm2": 3.55, "r²SCAN": {"site_without_the_guest": {"neighbours": "8 Al at a mean 2.77 Å and 7 Ru at a mean 3.01 Å", "Voronoi_volume_A3": 14.9}, "guest_to_neighbours_A": {"Al": [2.69, 2.69, 2.77, 2.77, 2.82, 2.82, 3.23, 3.23], "Ru": [2.82, 2.82, 2.91, 2.95, 2.95, 3.16, 3.43]}, "guest_Voronoi_volume_A3": 16.1, "largest_move_of_the_host_A": 0.13, "guest_Bader_charge_e": 1.59, "segregation_energy_eV": -0.14}}, {"form": "in place of Ru, 1.2 Å from the plane", "such_places_per_nm2": 3.55, "r²SCAN": {"site_without_the_guest": {"neighbours": "8 Al at a mean 2.61 Å and 7 Ru at a mean 3.18 Å", "Voronoi_volume_A3": 14.3}, "guest_to_neighbours_A": {"Al": [2.66, 2.66, 2.72, 2.72, 2.82, 2.82, 2.85, 2.85], "Ru": [2.92, 2.92, 3.04, 3.09, 3.17, 3.17, 3.57]}, "guest_Voronoi_volume_A3": 15.9, "largest_move_of_the_host_A": 0.17, "guest_Bader_charge_e": 1.59, "segregation_energy_eV": 0.06}}, {"form": "in place of Ru, 3.2 Å from the plane", "such_places_per_nm2": 3.55, "r²SCAN": {"site_without_the_guest": {"neighbours": "8 Al at a mean 2.58 Å and 7 Ru at a mean 3.12 Å", "Voronoi_volume_A3": 13.7}, "guest_to_neighbours_A": {"Al": [2.69, 2.69, 2.69, 2.69, 2.76, 2.76, 2.77, 2.77], "Ru": [2.91, 2.91, 2.95, 3.0, 3.01, 3.38, 3.38]}, "guest_Voronoi_volume_A3": 15.3, "largest_move_of_the_host_A": 0.16, "guest_Bader_charge_e": 1.58, "segregation_energy_eV": 0.09}}, {"form": "in place of Ru, 2.5 Å from the plane", "such_places_per_nm2": 3.55, "r²SCAN": {"site_without_the_guest": {"neighbours": "8 Al at a mean 2.58 Å and 5 Ru at a mean 3.04 Å", "Voronoi_volume_A3": 13.9}, "guest_to_neighbours_A": {"Al": [2.7, 2.7, 2.72, 2.72, 2.72, 2.72, 2.73, 2.73], "Ru": [2.9, 2.91, 2.91, 2.95, 3.09]}, "guest_Voronoi_volume_A3": 15.3, "largest_move_of_the_host_A": 0.17, "guest_Bader_charge_e": 1.57, "segregation_energy_eV": 0.31}}, {"form": "in place of Ru, 1.7 Å from the plane", "such_places_per_nm2": 3.55, "r²SCAN": {"site_without_the_guest": {"neighbours": "6 Al at a mean 2.57 Å and 7 Ru at a mean 2.86 Å", "Voronoi_volume_A3": 13.3}, "guest_to_neighbours_A": {"Ru": [2.64, 2.64, 2.95, 3.01, 3.01, 3.08, 3.17], "Al": [2.65, 2.65, 2.67, 2.67, 2.91, 2.91]}, "guest_Voronoi_volume_A3": 15.3, "largest_move_of_the_host_A": 0.33, "guest_Bader_charge_e": 1.57, "segregation_energy_eV": 0.34}}, {"form": "in place of Ru, 2.3 Å from the plane (the tightest site)", "such_places_per_nm2": 3.55, "r²SCAN": {"site_without_the_guest": {"neighbours": "8 Al at a mean 2.52 Å and 6 Ru at a mean 3.07 Å", "Voronoi_volume_A3": 12.7}, "guest_to_neighbours_A": {"Al": [2.61, 2.62, 2.63, 2.63, 2.68, 2.68, 2.7, 2.71], "Ru": [2.7, 2.92, 2.92, 2.97, 3.01]}, "guest_Voronoi_volume_A3": 14.1, "largest_move_of_the_host_A": 0.16, "guest_Bader_charge_e": 1.57, "segregation_energy_eV": 0.99}}], "lowest_form": {"segregation_energy_eV": {"r²SCAN": -1.07, "PBEsol": -1.16, "RPBE": -1.07}, "agreement": "The methods agree on the sign. In r²SCAN, PBEsol and RPBE the boundary binds the guest. They span 0.09 eV, or 8% of the largest."}, "cohesion": {"method": "The cell is parted at the weakest cut that was found for the clean boundary (others may be as weak) by 13 Å of vacuum, with a dipole correction, and relaxed. The change in the work of separation is the guest's energy on the faces less that in its lowest form at the boundary (Rice and Wang's measure), so a positive one strengthens it and a negative one embrittles it. This is ideal brittle parting, with no plasticity, and it matters only as far as the guest gathers there. r²SCAN relaxed 1 of the potential's forms on the faces.", "lab_check": "Too few measurements could be compared to pass or fail our changes to cohesion in conducting compounds. r²SCAN had the right sign for 0 of 2 guests that mechanical tests find to strengthen NiAl's boundaries, or for 2 of 2 with the guest left where the cut finds it. No other compound was checked.", "doubts": ["Some of these results are doubtful; see the notes after them."], "with_the_guest_in_its_lowest_form_on_or_just_under_either_face": {"form": "in place of Ru, 0.3 Å beyond the outermost plane of a face that ends in Ru", "r²SCAN": {"site_without_the_guest": {"neighbours": "6 Ru at a mean 2.68 Å and 2 Al at a mean 2.99 Å"}, "guest_to_neighbours_A": {"Ru": [2.7, 2.7, 2.73, 2.73, 3.07, 3.07], "Al": [3.06, 3.33]}, "largest_move_of_the_host_A": 0.14, "guest_Bader_charge_e": 1.4, "change_in_work_function_eV": -0.19, "segregation_energy_eV": -2.41}, "change_in_work_of_separation_eV_per_guest": {"r²SCAN": -1.34, "PBEsol": -1.36, "RPBE": -1.12}, "at_this_coverage": {"r²SCAN": {"J_m2": -0.25, "percent_of_the_clean_work": -6.9}}, "agreement": "The methods agree on the sign. In r²SCAN, PBEsol and RPBE it lowers the work of separation of the boundary. They span 0.24 eV, or 18% of the largest."}, "with_the_guest_left_where_that_cut_finds_it": "the same form", "notes_on_the_results": {"doubts": ["In r²SCAN, PBEsol and RPBE, on the faces, the cell without the guest is magnetic, and the guest can change its moments."]}}, "structure": {"about": "The lowest form at the boundary, relaxed in r²SCAN, in Å, from the guest outwards. The boundary is normal to z.", "cell": [[8.949, 0.0, 0.0], [0.0, 9.433, 0.0], [0.0, 0.0, 25.033]], "atoms": "Mg 0.00 0.00 0.00; Al 0.00 -2.12 -1.34; Ru 1.54 0.70 1.92; Ru -1.54 0.70 1.92; Al 0.00 1.13 -2.38; Al 0.00 2.52 1.10; Ru 1.51 -2.40 0.76; Ru -1.52 -2.40 0.76; Al 0.00 -1.19 2.74; Ru 3.16 0.09 -0.11; Ru -3.17 0.09 -0.11; Ru 1.49 2.75 -0.97; Ru -1.50 2.75 -0.97; Ru 1.49 -0.86 -2.95; Ru -1.49 -0.86 -2.96; Al 2.97 -2.04 -1.28; Al -2.97 -2.04 -1.28; Al 2.97 1.11 -2.32; Al -2.97 1.11 -2.32; Al 2.99 2.50 1.08; Al -3.00 2.50 1.08; Al 0.00 1.73 3.83; Al 2.94 -1.22 2.78; Al -2.95 -1.22 2.78; Al 0.00 -3.90 2.19; Al 0.00 -4.61 -0.34; Ru 1.50 -3.82 -2.15; Ru -1.51 -3.82 -2.15; Ru 1.50 1.98 -4.10; Ru -1.50 1.98 -4.10; Ru 1.50 3.60 2.81; Ru -1.50 3.60 2.81; Al 0.00 3.76 -3.02; Al 0.00 -2.74 -4.02; Ru 1.49 -0.19 4.69; Ru -1.49 -0.19 4.69; Al 0.00 0.03 -4.93; Ru 4.47 0.64 1.99; Ru 4.47 -2.11 0.83; Ru 1.49 -2.98 3.90; Ru -1.49 -2.98 3.90; Al 2.96 1.74 3.85; Al -2.96 1.74 3.85; Ru 4.47 2.73 -0.96; Al 3.00 -3.89 2.19; Al -3.01 -3.89 2.19; Ru 4.47 -0.84 -2.90; Al 2.96 -4.61 -0.34; Al -2.96 -4.61 -0.34; Al 2.99 3.76 -3.02; Al -3.00 3.76 -3.02; Al 2.99 -2.73 -4.00; Al -2.99 -2.73 -4.00; Al 2.99 0.03 -4.92; Al -2.99 0.03 -4.92; Al 0.00 -2.00 5.76; Ru 4.47 -3.80 -2.12; Ru 1.49 -1.81 -5.88; Ru -1.50 -1.81 -5.88; Ru 4.47 1.97 -4.09; Ru 4.47 3.58 2.80; Ru 4.47 -0.18 4.68; Ru 1.49 2.67 5.71; Ru -1.49 2.67 5.71; Al 0.00 4.53 4.77; Al 0.00 0.75 6.57; Ru 4.47 -2.97 3.91; Al 0.00 2.94 -5.96; Al 2.98 -2.01 5.77; Al -2.98 -2.01 5.77; Ru 1.49 -4.66 -4.91; Ru -1.50 -4.66 -4.91; Ru 1.49 1.01 -6.83; Ru -1.50 1.01 -6.83; Al 2.98 4.53 4.77; Al -2.98 4.53 4.77; Al 2.98 0.75 6.57; Al -2.98 0.75 6.57; Al 2.99 2.95 -5.96; Al -2.99 2.95 -5.96; Ru 4.47 -1.81 -5.87; Ru 4.47 2.67 5.70; Al 0.00 -3.74 -6.77; Al 0.00 -0.83 -7.77; Ru 1.49 -1.07 7.62; Ru -1.49 -1.07 7.62; Ru 1.49 -3.92 6.65; Ru -1.49 -3.92 6.65; Ru 4.47 -4.66 -4.91; Ru 4.47 1.01 -6.83; Al 2.98 -3.74 -6.77; Al -2.99 -3.74 -6.77; Al 2.98 -0.83 -7.78; Al -2.99 -0.83 -7.78; Al 0.00 3.66 7.61; Ru 1.49 1.73 8.45; Ru -1.50 1.73 8.45; Ru 1.49 3.86 -7.83; Ru -1.50 3.86 -7.83; Ru 4.47 -1.07 7.62; Al 0.00 1.94 -8.69; Ru 4.47 -3.92 6.65; Al 2.98 3.66 7.60; Al -2.99 3.66 7.60; Al 0.00 -2.99 8.52; Ru 1.49 -2.76 -8.62; Ru -1.50 -2.76 -8.63; Al 2.98 1.95 -8.69; Al -2.99 1.95 -8.69; Al 2.98 -2.99 8.51; Al -2.99 -2.99 8.51; Al 0.00 -0.05 9.51; Ru 4.47 1.73 8.45; Ru 4.47 3.86 -7.84; Ru 1.49 0.09 -9.77; Ru -1.50 0.09 -9.77; Al 2.98 -0.05 9.51; Al -2.99 -0.05 9.51; Ru 4.47 -2.76 -8.63; Al 0.00 -1.89 -10.35; Al 0.00 2.61 10.22; Ru 1.49 -1.92 10.39; Ru -1.50 -1.92 10.39; Al 0.00 -4.54 -9.68; Ru 1.49 4.57 9.56; Ru -1.50 4.57 9.56; Ru 4.47 0.09 -9.77; Al 2.98 -1.89 -10.35; Al -2.99 -1.89 -10.35; Al 2.98 2.61 10.22; Al -2.99 2.61 10.22; Al 2.98 -4.54 -9.69; Al -2.99 -4.54 -9.69; Ru 1.49 3.06 -10.62; Ru -1.49 3.06 -10.62; Ru 4.47 -1.92 10.39; Ru 4.47 4.58 9.56; Al 0.00 1.23 -11.45; Ru 1.49 0.95 11.56; Ru -1.49 0.95 11.56; Al 0.00 -3.67 11.22; Al 2.98 1.23 -11.45; Al -2.99 1.23 -11.45; Ru 4.47 3.06 -10.62; Al 2.98 -3.67 11.22; Al -2.99 -3.67 11.22; Al 0.00 -1.08 12.16; Ru 1.49 -3.62 -11.70; Ru -1.49 -3.62 -11.70; Ru 4.47 0.95 11.56; Al 2.98 -1.08 12.16; Al -2.99 -1.08 12.16; Ru 0.00 3.67 12.42; Ru 4.47 -3.62 -11.70; Ru 2.98 3.67 12.42; Ru -2.99 3.67 12.42"}, "run_times": ["relaxations with the learned potential PET-MAD, which propose the guest's sites, 3 runs (128 to 156 atoms): 41 to 148 s each on 16 vCPUs (AMD EPYC, Intel Xeon).", "r²SCAN relaxation, 11 runs (128 to 156 atoms): 93 to 329 s each on 8 vCPUs (AMD EPYC, Intel Xeon).", "r²SCAN single point, with a search for lower electronic states, in the DFT code (128 atoms): 162 s on 16 vCPUs (AMD EPYC).", "r²SCAN single point, with a search for lower electronic states, in the DFT code, 8 runs (128 to 156 atoms): 30 to 248 s each on one H200.", "PBEsol stresses of the perfect crystal, for its lattice, in the DFT code (2 atoms): 5 s on 16 vCPUs (AMD EPYC).", "PBEsol single point, with a search for lower electronic states, in the DFT code, 6 runs (128 to 156 atoms): 16 to 104 s each on one H200.", "RPBE stresses of the perfect crystal, for its lattice, in the DFT code (2 atoms): 5 s on 16 vCPUs (AMD EPYC).", "RPBE single point, with a search for lower electronic states, in the DFT code, 4 runs (128 to 156 atoms): 16 to 67 s each on one H200.", "RPBE single point, with a search for lower electronic states, in the DFT code, 2 runs (128 to 156 atoms): 20 to 21 s each on one H100.", "r²SCAN single point, with a search for lower electronic states, in the DFT code, 3 runs (156 atoms): 45 to 53 s each on one H100.", "r²SCAN relaxation, in which at least one calculation stopped for want of memory: 240 s on 8 vCPUs (AMD EPYC).", "r²SCAN relaxation (156 atoms): 448 s on 16 vCPUs (AMD EPYC).", "r²SCAN relaxation, 3 runs (156 atoms): 27 to 31 s each on one H200.", "r²SCAN single point, with a search for lower electronic states, in the DFT code (156 atoms): 3,758 s on 32 vCPUs (AMD EPYC)."]}